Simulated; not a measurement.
{"formula": "CsC4O2N2H3S", "space_group": "C2/m", "property": "lattice thermal conductivity", "of": {"temperature_K": 300}, "method": {"name": "the phonons' Boltzmann equation with three-phonon, four-phonon and isotope scattering, and wave-like tunnelling between branches, on forces from r²SCAN", "program": "The DFT code, phono3py 4.13 and FourPhonon 1.3, with our own scripts for the force constants", "known_error": "In our tests near 300 K, some in PBEsol, crystals that were too anharmonic for this method or had imaginary modes came out at 0.3 to 4 times the measured value."}, "notes": ["Wavevectors q are in the reciprocal axes of the conventional cell.", "The remaining notes are on the crystal's structure and ground state.", "The gap in r²SCAN is typically 20 to 30% too narrow, by our tests."], "caution": "Some of these results are doubtful; see the notes after them.", "structure": {"cell": {"a": 8.12, "b": 11.847, "c": 7.777, "beta": 101.13}, "sites": [["Cs", "4g", 0, 0.2455, 0], ["C", "4i", 0.1838, 0, 0.7113], ["C", "4i", 0.2672, 0, 0.3798], ["C", "8j", 0.2091, 0.1027, 0.6321], ["O", "8j", 0.1992, 0.1991, 0.6975], ["N", "8j", 0.25, 0.0968, 0.4656], ["H", "4i", 0.1527, 0, 0.8401], ["H", "8j", 0.2311, 0.3277, 0.5946], ["S", "4i", 0.3063, 0, 0.1738]], "relaxed_in": "r²SCAN", "starting_structure": "a measured one from the Crystallography Open Database"}, "values": {"conductivity_W_per_m_K": null}, "ground_state": {"method": "r²SCAN", "program": "dft", "energy_above_hull_meV_per_atom": 74, "magnetic_order": "none"}, "notes_on_the_results": {"notes": ["The conductivity isn't settled, since the calculation gives its phonons a mean width of 10.7% of their frequencies, which is too wide for the method, whose limit is 8%. That width may be the method's error, since the crystal has stiff bonds, with phonons up to 3215 cm⁻¹, and where such bonds swing, as in a molecular ion, this method can overstate four-phonon scattering. Without four-phonon scattering, whose calculated rates are unsure once they are so high, the mean width would be 3.1%. The fitted force constants give no imaginary phonon.", "The solution itself came to 0.81 W/(m K), as a mean over directions. That and the figures below may be far off, and count as no values. In our tests, crystals that were too anharmonic mostly came out at 0.4 to 0.9 times their measured conductivities, but CuI at 4 times. The force constants were fitted to the forces in 70 randomly displaced supercells, with Born charges found by perturbation theory with r²SCAN.", "By direction, the solution came to 0.39 W/(m K) along a, 1.31 along b and 0.84 along c, and its principal values are 0.20, 0.92 and 1.31. The lowest lies 19° from the normal to b and c.", "The heat capacity is 1.40 MJ/(m³ K). In displacements as large as classical thermal motion's, the cubic forces are 13% of the harmonic ones. The strongest bonds set that figure, which says little of a loosely held atom. Over all the modes, most of which carry little heat, the phonons' widths are on average 10.7% of their frequencies, and would be 3.1% without four-phonon scattering. Four-phonon collisions make 31% of the scattering of those that carry the heat.", "Half of the heat is carried by phonons below 70 cm⁻¹, and nine tenths below 481, in a spectrum that reaches 3215 and whose widest gap runs from 1710 to 3079. Half is carried by free paths of over 2.7 nm, in modes that hold 4.1% of the heat capacity. Half is carried by phonons that are faster than 1.6 km/s, and half by those that live longer than 1.8 ps. These medians follow whichever modes still carry the heat, so more scattering can raise them. Those figures are of the mean over directions. In the worst one, half of the heat is carried by modes that hold 0.59% of the heat capacity, and the carriers' velocities have a median component that way of 0.91 km/s, and their lifetimes a median of 2.8 ps. In the best, those are 3.5%, 1.6 km/s and 1.2 ps.", "By frequency, in steps of 100 cm⁻¹ from zero, the shares of the heat are 66, 16, 2, 0, 8 and 4%, with 4% above 600. By branch, counted from the lowest at each wavevector, the first 6 carry 11, 16, 10, 6, 5 and 2%, and the other 72 together 52%.", "These are the 8 modes with the largest shares of the heat on this mesh of 210 wavevectors, each with its number of equivalent wavevectors, its frequency, speed and lifetime, and their joint share: branch 3 at q = (1/5, 0, 0), ×2, 19 cm⁻¹, 2.5 km/s, 12 ps, 3.3%; branch 2 at q = (0, 1/3, 0), ×2, 22 cm⁻¹, 2.7 km/s, 5.9 ps, 2.4%; branch 2 at q = (0, 0, 1/7), ×2, 13 cm⁻¹, 2.2 km/s, 14 ps, 2.2%; branch 2 at q = (1/5, 1/3, 0), ×4, 25 cm⁻¹, 2.2 km/s, 5.3 ps, 2.1%; branch 3 at q = (0, 0, 1/7), ×2, 23 cm⁻¹, 3.5 km/s, 5.0 ps, 1.9%; branch 1 at q = (1/5, 0, 0), ×2, 10 cm⁻¹, 1.5 km/s, 16 ps, 1.7%; branch 2 at q = (1/5, 0, −1/7), ×2, 18 cm⁻¹, 2.0 km/s, 8.4 ps, 1.4%; branch 2 at q = (0, 1/3, 1/7), ×4, 27 cm⁻¹, 2.0 km/s, 3.7 ps, 1.3%. The modes nearest Γ also stand for the longer waves that the mesh misses, so their shares, and those of the lowest frequencies, depend on the mesh. The four-phonon rates are sampled at random, so the lifetime and share of a mode that is scattered mostly that way can be far off.", "It would be 39% higher without four-phonon scattering, 2% higher with one isotope of each element, and 1% lower by relaxation times, which treat every collision as resisting the flow. Tunnelling between modes gives 45% of it, or 0.37 W/(m K), which is left out of the shares of the heat above. Our own correction for the longest sound waves, which phono3py's mesh samples poorly, gives 6% of the conductivity. In grains of 100 nm, whose walls scatter every phonon, it is 0.78 W/(m K), or 96% as much. That includes 0.37 W/(m K) of tunnelling, which was calculated again with the walls' scattering added to the modes' widths. Of the heat in those grains, tunnelling aside, half is carried below 75 cm⁻¹ and nine tenths below 482, and the lowest three branches carry 34%. With tunnelling, the conductivity within such a grain is 0.36 W/(m K) along a, 1.27 along b and 0.81 along c. Tunnelling isn't calculated again for the mean values without four-phonon scattering and with one isotope of each element, but is held at 0.37 W/(m K).", "By the fitted force constants, the lowest optical mode at Γ is 32 cm⁻¹, moving the atoms mostly along b, with 89% of its kinetic energy on Cs; and the lowest mode of the waves that double the cell, at q = (0, 0, 1/2), is 19 cm⁻¹, moving the atoms mostly along a, with 55% of its kinetic energy on Cs and 26% on S. Under 40 cm⁻¹ the fit can be off by tens of cm⁻¹, and can hide a weak instability. A mode can be low because its atoms are heavy, so these shares needn't show which atom is held most loosely.", "At 300 K its phonons are strongly damped. Heat then also shifts their frequencies, which is left out, and can change the value by a third or more. The widths and the four-phonon share may be too high, and the conductivity too low, since the crystal has stiff bonds, with phonons up to 3215 cm⁻¹, and where such bonds swing, as in a molecular ion, this method can overstate four-phonon scattering. Hydrogen's zero-point motion is large, and its effect on the force constants is left out. In our test, r²SCAN gave LiH 1.5 times its measured conductivity, and NaH 3 times a pressed pellet's.", "In its harmonic spectrum, by frozen waves, a mode at Γ or on the zone's boundary is too soft, beside the calculation's noise, to be sure of its frequency or that it's real."]}, "run_times": {"this_property": ["Drawing of randomly displaced supercells: 3 s on 4 vCPUs (AMD EPYC).", "r²SCAN single point, 74 runs: from 6 s (78 atoms, 4 k-points) to 35 s (130 atoms, 2×2×2 k-mesh) on 16 vCPUs, summing to 15 min.", "r²SCAN DFPT permittivity and Born charges with their ground state (26 atoms, 24 k-points, further k-points of its own for the field's response): 13 s on 16 vCPUs (AMD EPYC).", "phono3py and FourPhonon, phonon Boltzmann transport with three-phonon scattering and randomly sampled four-phonon processes, after a fit of force constants to given forces (26 atoms, 210 three-phonon q-points): 6.2 min on 16 vCPUs (Intel Xeon).", "Together these used 5.8 vCPU-hours."]}}